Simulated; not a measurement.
{"formula": "UVB4", "space_group": "Pbam", "property": "orbital make-up of the electronic states", "method": {"name": "r²SCAN, with Löwdin's projections of the states", "program": "our DFT code", "known_error": "In our tests on 61 crystals, our DFT code and VASP agreed within 0.05 eV on a centre and 1 point on a share nine times in ten, but another choice of orbitals often changes a share by 10 to 60% of itself, and typically moves a centre by 0.1 eV, or by 0.3 for an early metal's d and 0.7 for a metal's p."}, "notes": ["Our DFT code projects the states on free atoms' orbitals, made orthogonal by Löwdin's method, and our own script averages over energy, so counts and shares are approximate.", "A shell's centre is the mean energy of the middle 80% of its filled states, over all its element's atoms, and its marks are the means around their 10% and 90% points. Its count includes its share of the bonds, so a formally empty shell has one too.", "Energies are from the Fermi level, and states are counted down to −12 eV, or −17 for U 6d, V 3d and B 2p. A shell may have gaps between its marks, so its centre is a mean and needn't be a level. Weight in a distant band can pull a mark far out, and the centre too.", "In reality the 5f states of U are much changed by spin–orbit coupling and by correlation, which are left out, so their figures are only a rough guide.", "Densities of states are of both spins, and are converged to about 5%, except beside narrow peaks and in dips. Those at the Fermi level are averaged over about 0.1 eV, so beside a steep edge they take in its tail.", "The rest of the states lies in shells that aren't named, such as most elements' outer s, or in no orbital, as between the atoms. Most metals' empty p shells aren't projected on, so their neighbours' counts and shares take in part of that weight.", "The d shell of U is wide enough to take in part of the neighbours' states, so its weight in the filled states and at the Fermi level can be too high.", "The remaining notes are on the crystal's structure and ground state.", "A real form can lie above another if it is made at high pressure or temperature. DFT can also misrank two forms, as r²SCAN puts rutile above anatase, and hcp Co above bcc.", "A partly filled 5f shell has several states in r²SCAN, and a calculation can end in one that is up to 0.1 eV per atom above the lowest, with another gap and another ranking of the magnetic orders. In our tests, r²SCAN's volumes for metals with moments on uranium ran from 4% too small to 7% too large.", "DFT can miss strong correlation in the 5f bands of uranium, so the real states at the Fermi level may be quite different.", "r²SCAN can give a metal moments that are too large, or that the real one lacks, and can choose the wrong order."], "caution": "The crystal's structure or ground state is in some doubt; see the notes after the results.", "structure": {"cell": {"a": 5.919, "b": 11.467, "c": 3.554}, "sites": [["U", "4g", 0.1267, 0.1505, 0], ["V", "4g", 0.1268, 0.4151, 0], ["B", "4h", 0.026, 0.692, 0.5], ["B", "4h", 0.1151, 0.5465, 0.5], ["B", "4h", 0.1345, 0.9662, 0.5], ["B", "4h", 0.2166, 0.8131, 0.5]], "relaxed_in": "r²SCAN", "starting_structure": "a calculated one from the Materials Project"}, "values": {"filled_shells": {"U 6d": {"electrons_per_atom": 2.8, "centre_eV": -4.05, "lower_mark_eV": -9.8, "upper_mark_eV": -1.0}, "U 5f": {"electrons_per_atom": 2.8, "centre_eV": -1.01, "lower_mark_eV": -3.7, "upper_mark_eV": -0.2}, "V 3d": {"electrons_per_atom": 3.7, "centre_eV": -2.22, "lower_mark_eV": -6.1, "upper_mark_eV": -0.5}, "B 2p": {"electrons_per_atom": 2.4, "centre_eV": -4.26, "lower_mark_eV": -9.0, "upper_mark_eV": -1.7}}, "states_at_the_fermi_level_per_eV_per_atom": 0.45, "mean_states_per_eV_per_atom_in_ranges_from_the_fermi_level": {"−1.5 to 0 eV": 0.52, "−0.3 to 0 eV": 0.51, "0 to 0.3 eV": 0.42, "0 to 1.5 eV": 0.88}, "shares_at_the_fermi_level_percent": {"U 5f": 48, "V 3d": 35, "B 2p": 8, "U 6d": 7, "the rest": 2}, "states_at_the_fermi_level_per_eV_per_atom_of_its_element": {"U 6d": 0.2, "U 5f": 1.31, "V 3d": 0.94, "B 2p": 0.054}}, "ground_state": {"method": "r²SCAN", "program": "our DFT code", "energy_above_hull_meV_per_atom": 36, "magnetic_order": "antiferromagnetic"}, "notes_on_the_results": {"notes": ["Within 1.5 eV of the Fermi level the density of states, per eV and atom and averaged over about 0.1 eV, is highest (1.44) at the upper end of that range. Within 1.5 eV of the Fermi level it is lowest (0.27) at −0.85 eV.", "The remaining notes are on the crystal's structure and ground state.", "The crystal lies 36 meV per atom above another structure of this formula, one built by analogy with a form of ScVB₄, in space group P6/mmm.", "The ground state's moments on uranium are the spins alone, without the orbital moments that spin–orbit coupling brings. The real moments on uranium, and their order, may be quite different, and in many such metals they vanish."]}, "run_times": {"this_property": ["Our DFT code, r²SCAN single point with density of states (48 atoms, 90 k-points, 660-point k-mesh for the density of states, spin-polarised): 12 min on 16 vCPUs (AMD EPYC)."]}}